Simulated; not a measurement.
{"formula": "Ba2RhSn2", "space_group": "C2/m", "property": "relaxed structure and formation energy", "method": {"name": "r²SCAN", "program": "dft", "known_error": "On alloys and other crystals with few anions or none in our tests, it missed measured formation enthalpies by 0.05 eV per atom and volumes by 1.5% on average. Its competing phases and elements may have used any of our builds. Put on one zero, their energies agreed within 0.13 meV per atom in nine of ten, but about one magnetic run in fifty ended in another state."}, "notes": ["A learned potential took the relaxation's first steps, and DFT finished it. No distortion of lower symmetry was looked for, except any that an order of spins or orbitals brings, so the crystal may be unstable against one.", "The values with spin–orbit coupling rest on a further run, with no atom moved. All the others leave it out.", "The hull is built from a list of measured and predicted phases of these elements, in the same method. Most of those were relaxed by a learned potential and then loosely by DFT, which in a few left the potential's cell as it was.", "In our tests the cohesive energies of 22 transition metals missed by 0.4 eV per atom on average, and a compound carries its elements' errors in proportion.", "The states at the Fermi level are averaged over about 0.1 eV.", "A label such as Ba1 counts that element's sites, in the structure's order.", "The formation energy is relative to bcc Ba, fcc Rh and grey Sn.", "Our list of phases has no other structure of this formula, so none was compared.", "r²SCAN puts grey tin, the reference for Sn, about 0.1 eV per atom too far below white tin, the metal (against the real difference in Mehl et al., arXiv:2010.07168). So a metal's formation energy can be about 0.1 eV too high for each Sn atom, as our fit to measured intermetallics also finds, with a wide scatter. That changes its energy above the hull only where elemental Sn is a competing phase."], "values": {"formation_energy_eV_per_atom": -0.67, "energy_above_hull_meV_per_atom": 73, "cohesive_energy_eV_per_atom": 3.88, "band_gap_eV": 0.0, "states_at_fermi_level_per_eV_per_atom": 0.5, "unenhanced_sommerfeld_coefficient_mJ_per_K2_per_mol_of_atoms": 1.17, "density_g_per_cm3": 6.38, "volume_Å3_per_atom": 32.02, "magnetic_order": "none", "formation_energy_with_spin_orbit_eV_per_atom": -0.672, "band_gap_with_spin_orbit_eV": 0.0, "states_at_fermi_level_with_spin_orbit_per_eV_per_atom": 0.5, "dimensions_of_bonding": 3, "is_polar": false, "nearest_neighbours_Å": {"Rh–Sn": 2.7, "Ba–Sn": 3.47, "Ba–Rh": 3.48}, "neighbours": {"Ba1": "4 Rh (1 at 3.48, 2 at 3.65 and 1 at 4.02 Å), 7 Sn at 3.53 to 3.87 Å and 3 Ba (1 at 3.73 and 2 at 4.23 Å)", "Ba2": "6 Sn at 3.47 to 3.74 Å, 2 Rh at 3.60 Å and 5 Ba (3 at 4.23 and 2 at 4.31 Å)", "Rh": "4 Sn (3 at 2.70 and 1 at 2.73 Å) and 5 Ba (1 at 3.48, 2 at 3.60 and 2 at 3.65 Å)", "Sn1": "3 Rh at 2.70 Å, 2 Sn at 3.37 Å and 6 Ba at 3.52 to 3.87 Å", "Sn2": "1 Rh at 2.73 Å, 1 Sn at 3.08 Å (Rh–Sn–Sn 119°) and 7 Ba at 3.47 to 3.74 Å"}, "lowest_mixture_of_other_formulas": [{"formula": "BaRhSn", "space_group": "P2_1/c", "share_of_atoms": 0.6, "formation_energy_eV_per_atom": -0.675, "structure_is_from": "OQMD"}, {"formula": "BaSn", "space_group": "Cmcm", "share_of_atoms": 0.4, "formation_energy_eV_per_atom": -0.846, "structure_is_from": "the Materials Project"}], "energy_above_that_mixture_meV_per_atom": 73}, "structure": {"cell": {"a": 12.444, "b": 4.815, "c": 11.955, "beta": 116.6}, "sites": [["Ba", "4i", 0.0139, 0, 0.1619], ["Ba", "4i", 0.1887, 0, 0.6094], ["Rh", "4i", 0.2926, 0, 0.1589], ["Sn", "4i", 0.3008, 0, 0.9371], ["Sn", "4i", 0.4961, 0, 0.6268]], "relaxed_in": "r²SCAN", "before_relaxation": {"source": "a calculated one from the Open Quantum Materials Database", "space_group": "C2/m", "cell": {"a": 12.356, "b": 4.878, "c": 11.977, "beta": 116.85}, "sites": [["Ba", "4i", 0.0138, 0, 0.1638], ["Ba", "4i", 0.1889, 0, 0.608], ["Rh", "4i", 0.2871, 0, 0.156], ["Sn", "4i", 0.3056, 0, 0.9377], ["Sn", "4i", 0.4979, 0, 0.6281]]}}, "notes_on_the_results": {"notes": ["No lower state came from starting with parallel or opposed spins."]}, "run_times": {"relaxation_and_ground_state": ["The learned potential PET-MAD, first guess at the structure, which DFT may not use (10 atoms): 17 s on 4 vCPUs (AMD EPYC).", "r²SCAN single point, 4 runs (10 atoms): from 16 s (120 k-points, light settings) to 22 s (30 k-points, spin-polarised) on 4 vCPUs (AMD EPYC), summing to 70 s.", "r²SCAN single point, 8 runs: from 10 s (10 atoms, 120 k-points, spin-polarised, light settings) to 24 s (20 atoms, 72 k-points, spin-polarised, light settings) on 16 vCPUs (AMD EPYC), summing to 2.1 min.", "r²SCAN relaxation (10 atoms, 135 k-points, 6 steps): 18 s on 16 vCPUs (AMD EPYC).", "r²SCAN single point with band energies (10 atoms, 144 k-points, bands at 218 k-points): 26 s on 16 vCPUs (AMD EPYC).", "r²SCAN single point with density of states (10 atoms, 64 k-points, 512-point k-mesh for the density of states): 13 s on 16 vCPUs (AMD EPYC).", "r²SCAN+SOC single point with density of states (10 atoms, 64 k-points, 512-point k-mesh for the density of states): 42 s on 16 vCPUs (AMD EPYC).", "Together these used 66 vCPU-minutes."]}}